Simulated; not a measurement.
{"formula": "La2Cu2Ga3", "space_group": "C2/m", "property": "Bader charges", "method": {"name": "r²SCAN, with Bader's analysis of the density", "program": "our DFT code", "known_error": "In our tests on over 100 crystals, our DFT code's and VASP's mean charges of an element differed by 0.01 e in the median, and by about 0.3 e at most, in perchlorates, where our DFT code's match a calculation with all the electrons."}, "notes": ["Sites are numbered by element in the order of the structure's list, and are given only where an element's atoms differ by 0.05 e or more.", "A Bader charge is not an oxidation state: in a salt it's usually smaller, and in an alloy it also counts how the atoms share the space.", "Our own script averages the atoms' charges, and gives any maximum of the density on a bond between two like atoms of a non-metal or metalloid to those atoms.", "Electrons between the atoms, as in an electride, count as an atom's unless the density has a maximum there."], "values": {"mean_charges_e": {"La": 1.29, "Cu": -0.58, "Ga": -0.47}, "charges_of_unlike_sites_e": {"Ga1": -0.65, "Ga2": -0.38}, "mean_basin_volumes_Å3": {"La": 23.0, "Cu": 18.2, "Ga": 20.0}}, "structure": {"cell": {"a": 10.532, "b": 4.436, "c": 6.552, "beta": 111.67}, "sites": [["La", "4i", 0.3449, 0, 0.2197], ["Cu", "4i", 0.3493, 0, 0.7191], ["Ga", "2a", 0, 0, 0], ["Ga", "4i", 0.0975, 0, 0.4204]], "relaxed_in": "r²SCAN", "starting_structure": "a calculated one from the Alexandria database"}, "ground_state": {"method": "r²SCAN", "program": "our DFT code", "energy_above_hull_meV_per_atom": 122, "magnetic_order": "none"}, "run_times": {"this_property": ["Our DFT code, r²SCAN single point with Bader charges (7 atoms, 672 k-points): 29 s on 16 vCPUs (Intel Xeon)."]}}